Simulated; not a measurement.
{"formula": "Ba2Pt3O8", "space_group": "C2/m", "property": "Seebeck coefficient against doping and temperature", "of": {"carriers": "electrons"}, "method": {"name": "Boltzmann equation at a constant relaxation time, on r²SCAN's bands with spin–orbit coupling", "program": "The DFT code and BoltzTraP2 26.3.1", "known_error": "In our only tests with gaps over 1 eV in r²SCAN, on three oxides and TiCoSb, whose gaps reach 2.2 eV, it fell short of all 14 measured coefficients, typically by a third."}, "notes": ["BoltzTraP2 interpolated the bands from 143 k-points that symmetry leaves distinct, and misses further points near the edges by about 1 meV.", "Each mass is that of one parabolic band with as many electrons and the same conductivity or Seebeck coefficient. Those are of the electrons alone, and count the undoped crystal's own among them.", "The values without an axis are for grains of all orientations side by side. In so low a symmetry the axes are the conductivity's principal ones, which are found anew at each doping and temperature.", "While one sign of carrier conducts, the coefficient depends on how the relaxation time changes with energy, and not on its length. The second set of values has scattering in proportion to the density of states, which in doped crystals missed measurements by more, nearly always falling short, and sometimes had the wrong sign.", "The highest power factor is sought among the dopings of 10¹⁷ to 10²¹ per cm³ that give the coefficient the carriers' own sign, and leave the Fermi level within 0.5 eV of the gap.", "Doping only moves the Fermi level in the static crystal's bands, which is crude at 10²¹ per cm³. Phonon drag and polarons are left out, and whether the crystal can be so doped or so heated isn't calculated.", "The remaining notes are on the crystal's structure and ground state.", "In our tests on compounds of Rh, Ir, Pd, Pt or Au with oxygen or a halogen, the gap in r²SCAN was typically 30 to 50% narrower than HSE06's, which may itself be too wide."], "caution": "Some of these results are doubtful; see the notes after them.", "structure": {"cell": {"a": 12.284, "b": 6.353, "c": 5.442, "beta": 109.95}, "sites": [["Ba", "4i", 0.2812, 0, 0.8282], ["Pt", "2a", 0, 0, 0], ["Pt", "4h", 0, 0.2519, 0.5], ["O", "4i", 0.0845, 0, 0.3973], ["O", "4i", 0.4086, 0, 0.5499], ["O", "8j", 0.0927, 0.2213, 0.8863]], "relaxed_in": "r²SCAN", "starting_structure": "a calculated one from the Alexandria database"}, "values": {"net_doping_per_cm3": [1e+18, 1e+19, 1e+20, 1e+21], "seebeck_coefficient_microvolt_per_K": {"300 K": [-698, -499, -302, -114], "600 K": [-757, -558, -360, -162], "900 K": [-333, -580, -390, -190]}, "seebeck_coefficient_with_scattering_by_density_of_states_microvolt_per_K": {"300 K": [-659, -461, -265, -83], "600 K": [-729, -531, -333, -138], "900 K": [18, -548, -370, -174]}, "seebeck_coefficient_by_axis_microvolt_per_K": {"best conducting": {"300 K": [-682, -484, -286, -94], "600 K": [-736, -538, -339, -140], "900 K": [-358, -568, -375, -207]}, "second": {"300 K": [-724, -526, -329, -144], "600 K": [-786, -587, -389, -190], "900 K": [-482, -600, -408, -177]}, "third": {"300 K": [-702, -503, -305, -110], "600 K": [-752, -553, -355, -155], "900 K": [-17, -555, -380, -179]}}, "conductivity_over_relaxation_time_1e18_per_ohm_m_s": {"300 K": [0.0074, 0.074, 0.73, 6.1], "600 K": [0.0052, 0.052, 0.51, 4.5], "900 K": [0.0063, 0.039, 0.38, 3.5]}, "conductivity_over_relaxation_time_by_axis_1e18_per_ohm_m_s": {"best conducting": {"300 K": [0.012, 0.12, 1.2, 9.1], "600 K": [0.0074, 0.074, 0.72, 6.0], "900 K": [0.0076, 0.051, 0.5, 4.6]}, "second": {"300 K": [0.0065, 0.065, 0.65, 6.4], "600 K": [0.0058, 0.058, 0.58, 5.5], "900 K": [0.0072, 0.049, 0.48, 4.3]}, "third": {"300 K": [0.0034, 0.034, 0.34, 2.9], "600 K": [0.0024, 0.024, 0.23, 2.0], "900 K": [0.004, 0.017, 0.17, 1.5]}}, "undoped_seebeck_coefficient_microvolt_per_K": {"600 K": 378, "900 K": 303}, "undoped_seebeck_coefficient_with_scattering_by_density_of_states_microvolt_per_K": {"600 K": 772, "900 K": 535}, "undoped_seebeck_coefficient_by_axis_microvolt_per_K": {"best conducting": {"600 K": 692, "900 K": 477}, "second": {"600 K": -15, "900 K": 88}, "third": {"600 K": 304, "900 K": 245}}, "undoped_conductivity_over_relaxation_time_1e18_per_ohm_m_s": {"600 K": 8.2e-05, "900 K": 0.006}, "undoped_conductivity_over_relaxation_time_by_axis_1e18_per_ohm_m_s": {"best conducting": {"600 K": 0.00011, "900 K": 0.0082}, "second": {"600 K": 7.7e-05, "900 K": 0.0054}, "third": {"600 K": 5.9e-05, "900 K": 0.0045}}, "undoped_carriers_of_each_sign_per_cm3": {"600 K": 5200000000000000.0, "900 K": 4.7e+17}, "fermi_level_above_the_conduction_band_bottom_eV": {"300 K": [-0.16, -0.09, -0.03, 0.05], "600 K": [-0.36, -0.24, -0.12, 0.01], "900 K": [-0.57, -0.41, -0.23, -0.04]}, "conductivity_mass_in_electron_masses": {"300 K": [3.8, 3.8, 3.9, 4.6], "600 K": [5.4, 5.4, 5.5, 6.3], "900 K": [7.3, 7.3, 7.3, 8.1]}, "seebeck_mass_in_electron_masses": {"300 K": [4.9, 4.9, 4.8, 4.2], "600 K": [3.8, 3.8, 3.8, 3.4], "900 K": [3.2, 3.2, 3.2, 2.9]}, "highest_power_factor_over_relaxation_time_1e10_W_per_m_K2_s": {"300 K": 9.5, "600 K": 12, "900 K": 13}, "doping_at_that_power_factor_per_cm3": {"300 K": 4e+20, "600 K": 7e+20, "900 K": 1e+21}, "seebeck_coefficient_at_that_power_factor_microvolt_per_K": {"300 K": -177, "600 K": -192, "900 K": -194}, "gap_of_these_bands_eV": 1.21}, "ground_state": {"method": "r²SCAN", "program": "dft", "energy_above_hull_meV_per_atom": 36, "magnetic_order": "none"}, "notes_on_the_results": {"notes": ["The undoped crystal's own electrons and holes change the coefficient by 10 μV/K or more up to 10¹⁸ per cm³ at 900 K, and the second set's often at heavier doping and lower temperature too. Those values hang on the gap, and on giving electrons and holes the same relaxation time. r²SCAN usually makes a gap too narrow. HSE06 gives these bands a gap of 2.56 eV.", "The bands have a gap of 1.21 eV, against a gap of 1.15 eV without spin–orbit coupling.", "Within 0.3 eV of their bottom, the conduction bands have minima at a point near k = (0.01, 0.37, −0.5) (2 valleys). Here k is in the reciprocal axes of the conventional cell. Valleys with a barrier of under 15 meV between them count as one.", "The undoped values hang on the gap, and the coefficient above all on the assumption that electrons and holes have the same relaxation time. At 600 K they hold only for a perfect crystal, since a real one's defects can outnumber so few carriers. At 600 K the coefficient can be tens of μV/K off, since the sums count no state over 18 kT from the Fermi level. At 300 K the gap is too wide for the sums to give them.", "The remaining notes are on the crystal's structure and ground state.", "Learned potentials relaxed some other structures of this formula and put them higher, and DFT didn't calculate them, so one may still be lower."]}, "run_times": {"this_property": ["r²SCAN+SOC single point with band energies, 2 runs (13 atoms, 48 k-points): 30 s (bands at 59 k-points) and 49 s (bands at 120 k-points) on 16 vCPUs (Intel Xeon).", "BoltzTraP2, band interpolation and Boltzmann transport (13 atoms, 9 bands, 143 irreducible k-points): 4 s on 4 vCPUs (AMD EPYC).", "BoltzTraP2, band interpolation and search for valleys (13 atoms, 9 bands, 143 irreducible k-points): 2 s on 4 vCPUs (AMD EPYC).", "Together these used 21 vCPU-minutes."]}}